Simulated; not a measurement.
{"formula": "CuNiPtO4", "space_group": "Imma", "property": "magnetocrystalline anisotropy and orbital moments", "method": {"name": "r²SCAN with spin–orbit coupling, by second variation with a local stand-in for r²SCAN's exchange–correlation kernel in the spins' response", "program": "dft", "known_error": "On insulators with first-row d³ or high-spin d⁵ ions in our tests, it missed the measured anisotropy by up to 0.35 meV per magnetic atom."}, "notes": ["These values belong to the calculated collinear order, which may well not be the real one, and another order would have others.", "The finest k-mesh has 1,960 points, with 170 empty bands and a smearing of 0.1 eV.", "An element's sites are numbered as they come in the structure.", "The remaining notes are on the crystal's structure and ground state.", "In our tests on ten oxides and oxychlorides of divalent Cu, the gap in r²SCAN with a U missed measured ones by 0.4 eV on average, and was from 1.0 too narrow to 0.4 too wide.", "r²SCAN+U can choose the wrong magnetic order, or give one to a crystal that really has none.", "Where Cu is beyond divalent, the gap and the moments can be false: r²SCAN with a U gave both to LaCuO₃, whose films are paramagnetic metals (Wang et al., arXiv:2504.07369, 2025)."], "caution": "Some of these results are doubtful; see the notes after them.", "structure": {"cell": {"a": 5.859, "b": 5.987, "c": 8.759}, "sites": [["Cu", "4e", 0, 0.25, 0.6479], ["Ni", "4c", 0.25, 0.25, 0.25], ["Pt", "4a", 0, 0, 0], ["O", "8h", 0, 0.0129, 0.2294], ["O", "8i", 0.2318, 0.25, 0.013]], "relaxed_in": "r²SCAN+U (U = 3 eV on Cu and 2.4 eV on Ni)", "starting_structure": "a calculated one from the Alexandria database"}, "values": {"anisotropy_constant_MJ_per_m3": null}, "ground_state": {"method": "r²SCAN+U", "program": "dft", "energy_above_hull_meV_per_atom": 24, "magnetic_order": "antiferromagnetic", "kind_of_order_is_decided_in_this_method": false}, "notes_on_the_results": {"notes": ["None of the figures below is given as a value, since r²SCAN loses the gap that the crystal has in its ground state.", "Spin–orbit coupling is added to the collinear state by second variation. In r²SCAN the spin moments within atomic spheres are Cu ±0.44, Ni ±1.45, O1 ±0.04, O2 ±0.06 μB. This calculation leaves out the U, so its moments and gap differ from the ground state's. The magnetic atoms are taken to be those of Cu and Ni.", "The easiest direction comes out as b. Spins along c cost 0.061 meV per magnetic atom more, and along a, the hardest, 0.462. The barrier between the first two is K = 0.255 MJ/m³, to within about 0.053 from the k-points and their smearing.", "Orbital moments within atomic spheres, in second variation, with the spins along b and then along c, and positive where parallel to the atom's spin: Cu 0.041 and 0.043; Ni 0.071 and 0.057 μB.", "In the calculated order, spins are parallel out to 3.43 Å, and opposed in all of the Cu–Ni pairs at 3.45 Å and in none at 3.78 Å. The real crystal's pattern can be another.", "The remaining notes are on the crystal's structure and ground state.", "The magnetic order is undecided, since the lowest states are too close to rank with confidence.", "The ground state's band edges weren't searched for again with spin–orbit coupling, so its gap with that may be too wide."]}, "run_times": {"this_property": ["r²SCAN single point with force-theorem magnetic anisotropy, 2 runs (28 atoms, 245 k-points, spin-polarised): 3.9 min and 12 min (1,960-point k-mesh for the non-self-consistent bands) on 16 vCPUs (AMD EPYC).", "pymatgen, Ewald sums of magnetic dipoles: 1 s on 4 vCPUs (Intel Xeon).", "Together these used 4.4 vCPU-hours."]}}